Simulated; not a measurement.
{"formula": "SiC", "space_group": "F-43m", "property": "point defect", "of": {"defect": "Mn on Si's site"}, "method": {"name": "DD-RSH-CAM supercell at one k-point, with the atoms relaxed from where r²SCAN left them after a search in PBEsol, and corrected for its size, with r²SCAN's changes of energy in a larger supercell of 144 atoms", "program": "VASP 6.6.1, with our DFT code for the band gap and the permittivities, and pydefect 0.10.1 for the correction", "known_error": "Only four levels of V to Ni in semiconductors were checked, which were 0.5 eV from measured ones on average and up to 1.2; those tests had no larger supercell and no relaxation in the hybrid. This method failed a later check on 3d metals on a host atom's site, though it would have passed without the cases in Ge. It missed 4 of 13 measured levels, and we allowed at most a fifth. With each missed one put at a band edge, it was off by 27% of the gap on average, and a guess of mid-gap by 28%. That leaves out 32 more, which it hadn't settled or hadn't been run for. Of the 8 in hosts other than Ge it missed 1, and was off by 19%, against that guess's 23%."}, "notes": ["VASP then relaxed the perfect cell and eight of the defect's structures in DD-RSH-CAM, on the same lattice. The perfect cell's atoms hardly moved. The valence-band top is the perfect cell's highest level, moved by r²SCAN's step from its k-point to the true top, and the gap of 2.5 eV is DD-RSH-CAM's by our DFT code. DD-RSH-CAM's share of exact exchange falls from 100% at short range to 15% at long range, which is the inverse of the crystal's electronic permittivity, and is half way between at 0.3 Å.", "Only the nearest neighbours are listed, so longer bonds may be left out.", "The remaining notes are on the crystal's structure and ground state.", "The gap in r²SCAN is typically 20 to 30% too narrow, by our tests."], "caution": "Some of these results are doubtful; see the notes after them.", "structure": {"cell": {"a": 4.356}, "sites": [["Si", "4a", 0, 0, 0], ["C", "4c", 0.25, 0.25, 0.25]], "relaxed_in": "r²SCAN", "starting_structure": "a measured one from the Crystallography Open Database"}, "values": {"host_band_gap_eV": 2.46, "stable_charges": null, "transition_levels": [{"charges": "+1/0", "above_valence_band_eV": null, "below_conduction_band_eV": null}, {"charges": "0/-1", "above_valence_band_eV": null, "below_conduction_band_eV": null}, {"charges": "-1/-2", "above_valence_band_eV": null, "below_conduction_band_eV": null}]}, "ground_state": {"method": "r²SCAN", "program": "our DFT code", "energy_above_hull_meV_per_atom": 0, "magnetic_order": "none"}, "notes_on_the_results": {"notes": ["Charges from +3 to −3 were calculated, in a supercell of 72 atoms whose images lie 9.7 Å apart. There, at one mean-value k-point, away from Γ, VASP relaxed 35 defect structures with PBEsol, and then, with r²SCAN, the best at each charge that the defect held. A relaxation stops, often at its first step in the second functional, once it is predicted to gain under 4 meV more in the first or 8 meV in the second, and that gain is counted. One that runs out of steps may have up to 50 meV left. The size correction (after Kumagai and Oba) uses a static permittivity of 9.8.", "With r²SCAN, VASP also relaxed the states that are stable or nearly so in a larger supercell, of 144 atoms whose images lie 12.7 Å apart, and corrected them likewise. That changed their energies by −0.06 eV at +1, −0.01 eV at 0, 0.00 eV at −1 and −0.04 eV at −2. DD-RSH-CAM wasn't run in that cell, and its energies at those charges are given the same changes.", "As the Fermi level rises through the gap, the defect's charge seems to go from +1 to 0, then −1, then −2. (+1/0) isn't settled, and came out 1.07 eV above the valence-band top and 1.38 eV below the conduction-band bottom. (0/−1) isn't settled, and came out 1.57 eV above the valence-band top and 0.89 eV below the conduction-band bottom. (−1/−2) isn't settled, and came out 2.09 eV above the valence-band top and 0.37 eV below the conduction-band bottom.", "Counting from the valence-band top, the study from r²SCAN's energies, in HSE06's gap of 2.2 eV, has (+1/0) at 1.55 eV; (0/−1) at 2.01 eV. That puts (+1/0) 0.68 eV and (0/−1) 0.22 eV below HSE06's conduction-band bottom.", "At a charge of +1, with two unpaired electrons and 72% of the atoms' spin on one Mn, it has 4 C at 2.02 Å, where Si had 4 C at 1.89 Å. At a charge of 0, with three unpaired electrons and 80% of the atoms' spin on one Mn, it has 4 C at 2.02 to 2.05 Å, where Si had 4 C at 1.89 Å. At a charge of −1, with four unpaired electrons and 88% of the atoms' spin on one Mn, it has 4 C at 2.06 Å, where Si had 4 C at 1.89 Å. At a charge of −2, with five unpaired electrons and 95% of the atoms' spin on one Mn, it has 4 C at 2.09 Å, where Si had 4 C at 1.89 Å.", "In DD-RSH-CAM some of the charge is in a band at a charge of +3 and −3, so those are left out.", "The defect's own relaxation in DD-RSH-CAM gained 0.29 eV at +1, 0.17 eV at 0, 0.11 eV at −1 and 0.06 eV at −2.", "The following capture's numbers are only for information, and aren't settled, since its level isn't. At a charge of +1 the defect can capture an electron from the conduction-band bottom, which frees 1.38 eV. The atoms then move, by 0.6 amu^½ Å in mass-weighted distance, and give 0.25 eV to phonons, so the emission peaks at 1.13 eV. Of that relaxation, 0.11 eV is the correction for the cell's size, mostly for the ions' polarisation beyond it. The motion and its forces are only those within the cell. By the forces that set off that motion, the phonons' mean energy is 82 meV, and so the Huang–Rhys factor is 3.1. That makes the band 0.34 eV wide at half its height in the cold, and 0.35 eV at 300 K. The two states' parabolas cross 1.3 eV up, which is the classical barrier to capture without light. Any error in DD-RSH-CAM's gap passes into these energies.", "Where Mn has a partly filled d or f shell, its levels are less sure, since its starting structures and spins come from semilocal functionals, and a hybrid too can misplace such a shell. At a charge of +1 the host's own atoms have taken moments in the hybrid, which the runs without spin lack. That can make it far too stable, so these levels and energies can't be trusted.", "The functionals r²SCAN and HSE06 agree that this defect can turn positive (a donor level) or negative (an acceptor level), but not on its charges: in r²SCAN it is stable at a charge of +1, 0 and −1; in HSE06 at +1, 0, −1 and −2. A level counts here however deep it is, and needn't dope the crystal. The defect has no settled list of charges in DD-RSH-CAM. Of the levels that can be compared, (+1/0) differs most: r²SCAN and HSE06 put it 70% and 52% of the way up their gaps, and differ by 18% of the gap. Levels that aren't settled in DD-RSH-CAM are left out of this comparison, and the functionals may differ more on those. These results aren't independent: each hybrid starts from r²SCAN's structures and spins and tries no other charge, and r²SCAN takes HSE06's band edges.", "Across a series of dopants on Si's site in this crystal, r²SCAN, HSE06 and DD-RSH-CAM mostly agree on the trend of the levels that all three give as values. Among 16 dopants, 63 pairs of those levels have the same charges and lie at least 5% of the gap apart in some functional, and all three put 58 of these pairs in the same order. That leaves out any level that one of them doesn't settle, on which they may agree less. On whether a dopant can turn positive, negative, both or neither anywhere in the gap, they agree for 14 of the 20 whose stable charges all three give."]}, "run_times": {"this_property": ["Our DFT code, r²SCAN DFPT permittivity and Born charges with their ground state (2 atoms, 432 k-points, further k-points of its own for the field's response): 5 s on 4 vCPUs (Intel Xeon Platinum 8488C).", "Our DFT code, RPA@r²SCAN dielectric matrix at one q-point with its ground state (2 atoms, 16 k-points, 186 empty bands, 150 eV screening cutoff): 2 s on 4 vCPUs (Intel Xeon).", "Our DFT code, DD-RSH-CAM single point (2 atoms, 432 k-points): 3 s on 16 vCPUs (AMD EPYC).", "Our DFT code, DD-RSH-CAM's screened stand-in single point with band energies (2 atoms, 432 k-points, bands at 1 k-point): 5 s on 16 vCPUs (AMD EPYC).", "Our DFT code, r²SCAN single point (2 atoms, 432 k-points): 3 s on 4 vCPUs (AMD EPYC).", "Our DFT code, HSE06 single point with band energies (2 atoms, 432 k-points, bands at 1 k-point): 4 s on 16 vCPUs (AMD EPYC).", "Our DFT code, r²SCAN single point with band energies (2 atoms, 10×10×10 k-mesh, bands at 4 k-points): 3 s on 4 vCPUs (AMD EPYC).", "Our DFT code, r²SCAN DFPT Γ-point phonons, permittivity and Born charges with their ground state (2 atoms, 432 k-points, further k-points of its own for the field's response): 5 s on 4 vCPUs (AMD EPYC).", "pydefect, finite-size charge corrections, 49 runs: 2 to 4 s each on 4 vCPUs, summing to 1.8 min.", "Its runs, timed or not, include those on the perfect crystal, and the semilocal search for the defect's structures."]}}